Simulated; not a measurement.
{"formula": "Lu2WO6", "space_group": "P2_12_12_1", "property": "point defect", "of": {"defect": "O vacancy", "site": ["O", "4a", 0.09, 0.8421, 0.032]}, "method": {"name": "DD-RSH-CAM supercell at one k-point, with the atoms held where r²SCAN left them after a search in PBEsol, and corrected for its size", "program": "VASP 6.6.1, with our DFT code for the band gap and the permittivities, and pydefect 0.10.1 for the correction", "known_error": "Seven anion vacancies' levels were 0.2 eV from measured ones on average."}, "notes": ["The remaining notes are on the crystal's structure and ground state.", "In a wide-gap oxide of Ti, V, Nb, Ta, Mo or W, the gap in r²SCAN is typically 0 to 15% below the measured edge of absorption, by our tests.", "With spin–orbit coupling a gap in r²SCAN is usually too narrow, so it needn't be nearer the real one than the gap without."], "caution": "Some of these results are doubtful; see the notes after them.", "values": {"stable_charges": null, "transition_levels": null}, "structure": {"cell": {"a": 5.135, "b": 8.94, "c": 9.753}, "sites": [["Lu", "4a", 0.0147, 0.1038, 0.4674], ["Lu", "4a", 0.04, 0.2194, 0.8736], ["W", "4a", 0.0376, 0.4948, 0.3448], ["O", "4a", 0.09, 0.8421, 0.032], ["O", "4a", 0.1778, 0.6381, 0.8182], ["O", "4a", 0.1776, 0.9543, 0.302], ["O", "4a", 0.1975, 0.6412, 0.2345], ["O", "4a", 0.2345, 0.1155, 0.0699], ["O", "4a", 0.2468, 0.5896, 0.4955]], "relaxed_in": "r²SCAN", "starting_structure": "a calculated one from the Alexandria database"}, "ground_state": {"method": "r²SCAN", "program": "our DFT code", "energy_above_hull_meV_per_atom": 25, "magnetic_order": "none"}, "notes_on_the_results": {"notes": ["Charges from +2 to −2 were calculated, in a supercell of 72 atoms whose images lie 10.3 Å apart. There, at one mean-value k-point, away from Γ, VASP relaxed 14 defect structures with PBEsol, and then, with r²SCAN, the best at each charge that the defect held. A relaxation stops, often at its first step in the second functional, once it is predicted to gain under 4 meV more in the first or 8 meV in the second, and that gain is counted. One that runs out of steps may have up to 50 meV left. The size correction (after Kumagai and Oba) uses a static permittivity of 17.1 to 19.3 by axis. Of three sites it is on the one that is lowest at a charge of +2, by 0.27 and 0.28 eV in PBEsol. Its other charges were started only there, and on another site its levels may differ. Of the six sites that O has, only three were calculated.", "VASP then ran DD-RSH-CAM on five of the defect's structures and on the perfect cell, with the atoms held. Those are the states that were stable in r²SCAN or might become so, and the hybrid hasn't tested any other charge. The valence-band top is the perfect cell's highest level, moved by r²SCAN's step from its k-point to the true top, and the gap of 6.2 eV is DD-RSH-CAM's by our DFT code. These values leave out spin–orbit coupling, which narrows the ground state's gap by 0.15 eV. DD-RSH-CAM's share of exact exchange falls from 100% at short range to 22% at long range, which is the inverse of the crystal's electronic permittivity, and is half way between at 0.3 Å. Where a band edge is made of d levels whose shell isn't full, DD-RSH-CAM's gap can be far too wide: by 1 to 3 eV in the monoxides from MnO to NiO (Liu et al., 2020, J. Phys.: Condens. Matter 32, 015502). In our tests it is 0.7 eV too wide in TiO₂, whose shell is empty, and in LiCoO₂, whose cobalt has no moment, it is 6.5 eV where HSE06 gives 4.2.", "Its levels in DD-RSH-CAM aren't settled, since not every run finished soundly.", "Counting from the valence-band top, the study from r²SCAN's energies, in HSE06's gap of 5.0 eV, has (+2/+1) at 3.88 eV; (+1/0) at 3.92 eV; (0/−1) at 4.43 eV. That puts (+2/+1) 1.08 eV, (+1/0) 1.05 eV and (0/−1) 0.53 eV below HSE06's conduction-band bottom.", "These further numbers aren't settled. By DD-RSH-CAM's own states, at +2, +1, 0 and −1, (+2/0) lies 1.55 eV below the conduction-band bottom, and (0/−1) lies 0.69 eV below the conduction-band bottom.", "The remaining notes are on the crystal's structure and ground state.", "The crystal lies 25 meV per atom above another structure of this formula, a measured one (COD 7712111) in space group P2/c.", "The ground state's band edges weren't searched for again with spin–orbit coupling, so its gap with that may be too wide."]}, "run_times": {"this_property": ["Our DFT code, r²SCAN DFPT permittivity and Born charges with their ground state (36 atoms, 24 k-points, further k-points of its own for the field's response): 66 s on 16 vCPUs (Intel Xeon).", "Our DFT code, RPA@r²SCAN dielectric matrix at one q-point with its ground state (36 atoms, 2 k-points, 1,868 empty bands, 150 eV screening cutoff): 56 s on 16 vCPUs (AMD EPYC).", "Our DFT code, DD-RSH-CAM single point (36 atoms, 18 k-points): 3.6 min on 16 vCPUs (AMD EPYC).", "Our DFT code, DD-RSH-CAM's screened stand-in single point with band energies (36 atoms, 18 k-points, bands at 3 k-points): 12 min on 16 vCPUs (Intel Xeon).", "Our DFT code, r²SCAN single point (36 atoms, 24 k-points): 34 s on 4 vCPUs (AMD EPYC).", "Our DFT code, HSE06 single point with band energies (36 atoms, 18 k-points, bands at 3 k-points): 5.7 min on 16 vCPUs (AMD EPYC).", "Our DFT code, r²SCAN single point with band energies (36 atoms, 54 k-points, bands at 4 k-points): 16 s on 16 vCPUs (AMD EPYC).", "Our DFT code, r²SCAN DFPT Γ-point phonons, permittivity and Born charges with their ground state (36 atoms, 24 k-points, further k-points of its own for the field's response): 3.0 min on 16 vCPUs (AMD EPYC).", "pydefect, finite-size charge corrections, 17 runs: 2 to 3 s each on 4 vCPUs, summing to 40 s.", "Its runs, timed or not, include those on the perfect crystal, and the semilocal search for the defect's structures."]}}